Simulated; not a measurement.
{"material": "amorphous Ta₀.₇Ca₀.₃O₁.₂₅N₀.₅₃ on monolayer MoS₂", "family": "amorphous insulators on monolayer channels", "design": {"channel": "MoS2", "host": "Ta", "guest": "Ca", "share": 0.3, "nitrogen": 0.3}, "what": "one periodic stack of amorphous Ta₀.₇Ca₀.₃O₁.₂₅N₀.₅₃ and monolayer MoS₂, with two interfaces", "formula": "Ca12Mo12Ta28H8N22O53S24", "method": "A stack is periodic, with one perfect trigonal prismatic sheet of 12 formula units between the two faces of a film of the insulator. The film was melted and quenched alone by the learned potential PET-MAD, with every mass set to 25 u, and four hydrogens on each face, which extra anions balance (two H₂O in an oxide). Restraints kept it within 21 Å, the anions apart, and each hydrogen on an anion near its face. That potential, with D3's dispersion, laid the sheet on the film and set the stack's height. Then r²SCAN+rVV10 relaxed its atoms for up to about eight steps at Γ, and r²SCAN at one other k-point lined up the sheet and the film's middle by the potentials at their atoms. The insulator's edges are medians over 6 cells of the glass alone, which PET-MAD quenched and r²SCAN relaxed. They are from PBE0 with 1/ε∞ of exact exchange, in one snapshot of PET-MAD's zero-point and 300 K vibrations. The sheet is cut from the 2H crystal, as r²SCAN+rVV10 relaxes that. Its edges are the free sheet's in HSE06, each moved as spin–orbit coupling moves r²SCAN's. The code is our DFT code, but for the crystal, the spin–orbit shifts and the glass's ε∞, which are VASP's.", "check_against_measurements": {"summary": "This method failed its check, against 20 barriers for holes by photoemission on MoS₂ and WS₂ of one or more layers. A change of insulator was 1.31 eV off (root mean square), where 0.5 was allowed and predicting no change gives 1.28. The values were 1.0 eV off, and the worst, one each of TiO₂ and ZnO, 2.5 eV. Three changes of channel on silica were 0.95 eV off, against 0.57. Six conduction edges by internal photoemission were from 0.4 eV too low to 1.4 eV too high. These figures are from before hydrogen was tethered to the anions in the melt. The channel's gap, which the barrier for electrons subtracts, is unchecked, as are the density, the permittivity and the bonds.", "properties": {}}, "caveats": ["The barriers rest on the dipoles of the film's faces, which the potential and the assumed amount of hydrogen set, and the standard errors leave that out. The potential feels no long-range field, and nothing keeps a film unpolarised. So a stack's barriers are for the film's middle, between faces whose own can differ by 2 eV. An insulator that is grown on a sheet may meet it quite differently, and its screening of the sheet's gap isn't included.", "A stack has a gap if r²SCAN gives it over 0.3 eV at its one k-point. The others are averaged in, and the mean is unsound if they are the majority.", "By our own rule, a cell is partly crystallised if its cations' strongest Bragg peak is over half a perfect crystal's. Glassy ones have 0.15 to 0.4 of it, and some lie between.", "The hybrid's gaps of these glasses can miss those of real films by about 2 eV either way. Silica's is 9.9 eV against a measured 8.9 (Afanas'ev and Stesmans, 2000).", "The quick quench leaves defects in some films, such as molecules of water, or silicon with under four anions."], "this_stack": {"electron_barrier_ev": 1.189, "hole_barrier_ev": 0.917, "r2scan_gap_at_one_k_point_ev": 2.06}, "mean_of_all_stacks": {"electron_barrier_ev": 1.425, "hole_barrier_ev": 0.685, "percent_with_a_gap": 100.0}, "partly_crystallised": false, "strongest_bragg_peak_of_the_cations": 0.283, "closest_pair_across_without_hydrogen": {"atoms": "S–O", "angstrom": 3.02}, "hydrogens_on_no_anion": 0, "oxygens_with_two_or_more_hydrogens": 1, "quench_ps": 15.6, "structure_from_learned_potential": {"lattice_angstrom": [[11.0, 0.0, 0.0], [-5.5, 9.526, 0.0], [0.0, 0.0, 26.296]], "sites_fractional": [["Mo", 0.1547, 0.652, 0.0651], ["S", 0.8183, 0.3188, 0.0076], ["S", 0.822, 0.3201, 0.1251], ["Mo", 0.3204, 0.9851, 0.0653], ["S", 0.9874, 0.6522, 0.0065], ["S", 0.9889, 0.6536, 0.1246], ["Mo", 0.1552, 0.1528, 0.0651], ["S", 0.8211, 0.8193, 0.0064], ["S", 0.8218, 0.8192, 0.1249], ["Mo", 0.3212, 0.4862, 0.0653], ["S", 0.9882, 0.1523, 0.0062], ["S", 0.9881, 0.1525, 0.1238], ["Mo", 0.4875, 0.8186, 0.0659], ["S", 0.1546, 0.4857, 0.0057], ["S", 0.153, 0.4838, 0.1233], ["Mo", 0.4872, 0.3195, 0.0657], ["S", 0.1542, 0.9855, 0.0061], ["S", 0.1542, 0.9862, 0.1243], ["Mo", 0.6543, 0.6536, 0.0657], ["S", 0.3215, 0.3199, 0.0062], ["S", 0.3207, 0.3198, 0.1244], ["Mo", 0.8216, 0.9851, 0.0657], ["S", 0.4884, 0.6536, 0.0065], ["S", 0.4873, 0.6525, 0.1248], ["Mo", 0.6538, 0.152, 0.0666], ["S", 0.3222, 0.819, 0.0061], ["S", 0.3206, 0.8192, 0.1243], ["Mo", 0.8211, 0.4868, 0.0661], ["S", 0.4885, 0.1526, 0.0069], ["S", 0.4862, 0.1525, 0.1251], ["Mo", 0.9878, 0.8193, 0.0654], ["S", 0.6547, 0.487, 0.0068], ["S", 0.6539, 0.4869, 0.1248], ["Mo", 0.9876, 0.3188, 0.0649], ["S", 0.6554, 0.9862, 0.0076], ["S", 0.6547, 0.9853, 0.1252], ["O", 0.6007, 0.6242, 0.7259], ["O", 0.6944, 0.6671, 0.5172], ["O", 0.1553, 0.5807, 0.3378], ["O", 0.6121, 0.1278, 0.4853], ["N", 0.6654, 0.9814, 0.3481], ["Ca", 0.4668, 0.9212, 0.4548], ["Ta", 0.3382, 0.5793, 0.3621], ["O", 0.606, 0.0225, 0.8948], ["O", 0.1906, 0.7995, 0.7659], ["O", 0.1915, 0.1518, 0.4428], ["O", 0.8744, 0.0823, 0.4512], ["N", 0.3727, 0.6462, 0.7625], ["O", 0.622, 0.851, 0.4923], ["Ca", 0.2529, 0.6459, 0.6012], ["N", 0.8106, 0.025, 0.6918], ["Ta", 0.2617, 0.5986, 0.4732], ["O", 0.5804, 0.5275, 0.8235], ["Ta", 0.8389, 0.1076, 0.3827], ["Ta", 0.5964, 0.2851, 0.4825], ["Ca", 0.502, 0.378, 0.3479], ["O", 0.6381, 0.6711, 0.6119], ["N", 0.3183, 0.4912, 0.4298], ["N", 0.1039, 0.4209, 0.5021], ["N", 0.2395, 0.6057, 0.2282], ["N", 0.3933, 0.1274, 0.6928], ["Ta", 0.8284, 0.3374, 0.7735], ["O", 0.3971, 0.2205, 0.7907], ["O", 0.3732, 0.5519, 0.6393], ["Ta", 0.8578, 0.4138, 0.3322], ["N", 0.4754, 0.2646, 0.4275], ["O", 0.0978, 0.4125, 0.6204], ["Ta", 0.1294, 0.6987, 0.3888], ["O", 0.9929, 0.824, 0.5113], ["Ca", 0.752, 0.0727, 0.5256], ["N", 0.7095, 0.8565, 0.7868], ["O", 0.7023, 0.1877, 0.7236], ["Ca", 0.328, 0.1686, 0.603], ["O", 0.4911, 0.2881, 0.5357], ["Ca", 0.8365, 0.8511, 0.4637], ["O", 0.284, 0.9678, 0.4692], ["O", 0.3925, 0.5832, 0.5288], ["Ca", 0.3545, 0.358, 0.4942], ["O", 0.8708, 0.3055, 0.5458], ["O", 0.0903, 0.0002, 0.272], ["N", 0.0744, 0.6163, 0.4549], ["O", 0.1106, 0.0881, 0.7656], ["O", 0.0187, 0.8171, 0.8465], ["O", 0.5199, 0.0485, 0.2615], ["N", 0.5638, 0.3914, 0.645], ["Ta", 0.1416, 0.1689, 0.3004], ["O", 0.9405, 0.6114, 0.3526], ["O", 0.3468, 0.3772, 0.7153], ["Ta", 0.0886, 0.7102, 0.8235], ["O", 0.9418, 0.5259, 0.8117], ["Ta", 0.5203, 0.5351, 0.6644], ["N", 0.8763, 0.2956, 0.3833], ["Ta", 0.4911, 0.9468, 0.3225], ["O", 0.476, 0.2825, 0.8882], ["Ca", 0.8445, 0.6813, 0.5813], ["O", 0.6317, 0.1628, 0.6285], ["O", 0.3571, 0.0034, 0.8895], ["O", 0.9213, 0.3297, 0.9032], ["Ta", 0.9582, 0.0285, 0.649], ["Ta", 0.5489, 0.6715, 0.7919], ["Ta", 0.2742, 0.1863, 0.7295], ["N", 0.8234, 0.1614, 0.8021], ["O", 0.8858, 0.0541, 0.8889], ["O", 0.7445, 0.7751, 0.2796], ["Ta", 0.9566, 0.4794, 0.5107], ["Ta", 0.5631, 0.3476, 0.8206], ["Ta", 0.058, 0.2935, 0.5678], ["O", 0.0301, 0.6259, 0.559], ["N", 0.1241, 0.273, 0.2413], ["O", 0.1424, 0.8777, 0.3815], ["Ca", 0.9448, 0.9657, 0.8214], ["O", 0.789, 0.8295, 0.3814], ["Ta", 0.6467, 0.7827, 0.3322], ["Ta", 0.2965, 0.0897, 0.4091], ["O", 0.497, 0.7343, 0.8581], ["Ta", 0.7972, 0.1489, 0.8751], ["Ta", 0.4475, 0.8735, 0.8599], ["N", 0.5287, 0.9096, 0.6953], ["O", 0.2365, 0.6913, 0.6799], ["N", 0.9162, 0.1011, 0.5891], ["N", 0.494, 0.9414, 0.7938], ["O", 0.78, 0.4497, 0.4832], ["N", 0.9407, 0.3956, 0.2721], ["O", 0.6724, 0.3512, 0.3192], ["O", 0.5275, 0.5928, 0.3561], ["Ta", 0.351, 0.7905, 0.7336], ["N", 0.2347, 0.4004, 0.3273], ["O", 0.2958, 0.1719, 0.3425], ["Ta", 0.1301, 0.4428, 0.2718], ["O", 0.9812, 0.395, 0.7346], ["Ca", 0.1084, 0.2911, 0.4186], ["O", 0.6674, 0.3774, 0.7512], ["O", 0.2334, 0.9395, 0.5772], ["Ta", 0.1662, 0.8372, 0.5207], ["O", 0.306, 0.7613, 0.5197], ["Ca", 0.1942, 0.4627, 0.7027], ["Ta", 0.5771, 0.7204, 0.5471], ["Ca", 0.9503, 0.8265, 0.3227], ["O", 0.4229, 0.0075, 0.3761], ["O", 0.2408, 0.7419, 0.8659], ["N", 0.9937, 0.118, 0.3477], ["O", 0.7013, 0.2997, 0.8405], ["O", 0.1535, 0.143, 0.664], ["O", 0.2104, 0.2652, 0.5592], ["Ta", 0.6829, 0.0007, 0.7575], ["Ta", 0.6618, 0.0111, 0.6461], ["O", 0.6047, 0.8909, 0.5882], ["N", 0.3168, 0.7241, 0.4099], ["Ta", 0.5832, 0.2548, 0.684], ["O", 0.9282, 0.8554, 0.6345], ["N", 0.4459, 0.7567, 0.313], ["H", 0.5714, 0.1497, 0.2588], ["H", 0.2007, 0.6539, 0.2063], ["H", 0.077, 0.224, 0.2083], ["H", 0.3456, 0.6634, 0.2293], ["H", 0.5268, 0.321, 0.9194], ["H", 0.8976, 0.402, 0.8974], ["H", 0.2571, 0.9668, 0.8882], ["H", 0.4046, 0.108, 0.8909]]}, "structure_after_r2scan": {"lattice_angstrom": [[11.0, 0.0, 0.0], [-5.5, 9.526, 0.0], [0.0, 0.0, 26.296]], "sites_fractional": [["Mo", 0.1466, 0.5852, 0.0589], ["S", 0.8098, 0.2471, 0.0008], ["S", 0.8137, 0.2523, 0.1192], ["Mo", 0.3127, 0.9191, 0.06], ["S", 0.9795, 0.586, 0.0001], ["S", 0.9801, 0.5845, 0.1186], ["Mo", 0.1466, 0.0852, 0.0607], ["S", 0.813, 0.7527, 0.0005], ["S", 0.8132, 0.7517, 0.1196], ["Mo", 0.3127, 0.4186, 0.0599], ["S", 0.9807, 0.0842, 0.001], ["S", 0.9798, 0.086, 0.1197], ["Mo", 0.4801, 0.752, 0.0598], ["S", 0.1466, 0.418, 0.9997], ["S", 0.1457, 0.4189, 0.1186], ["Mo", 0.4797, 0.2524, 0.0606], ["S", 0.1461, 0.9191, 0.0007], ["S", 0.1458, 0.9177, 0.1198], ["Mo", 0.6466, 0.5859, 0.0599], ["S", 0.3124, 0.2512, 0.0011], ["S", 0.313, 0.2529, 0.12], ["Mo", 0.8132, 0.9185, 0.0604], ["S", 0.4797, 0.5852, 0.0004], ["S", 0.4796, 0.5853, 0.1193], ["Mo", 0.6454, 0.084, 0.0608], ["S", 0.3147, 0.754, 0.9999], ["S", 0.3128, 0.7518, 0.1184], ["Mo", 0.813, 0.4179, 0.0593], ["S", 0.4801, 0.0863, 0.0017], ["S", 0.4789, 0.0852, 0.1201], ["Mo", 0.9795, 0.752, 0.0599], ["S", 0.6457, 0.4187, 0.0006], ["S", 0.648, 0.4196, 0.1193], ["Mo", 0.9799, 0.2515, 0.0595], ["S", 0.6471, 0.9187, 0.0009], ["S", 0.6459, 0.9174, 0.1199], ["O", 0.6306, 0.6777, 0.7334], ["O", 0.6951, 0.6718, 0.5371], ["O", 0.1354, 0.5561, 0.3455], ["O", 0.603, 0.1157, 0.4948], ["N", 0.6767, 0.9884, 0.3327], ["Ca", 0.4622, 0.9125, 0.4597], ["Ta", 0.3299, 0.5688, 0.3666], ["O", 0.6124, 0.0667, 0.8959], ["O", 0.2035, 0.8468, 0.7605], ["O", 0.1895, 0.1443, 0.443], ["O", 0.8607, 0.0626, 0.451], ["N", 0.3935, 0.6916, 0.7615], ["O", 0.617, 0.8467, 0.5027], ["Ca", 0.2613, 0.6984, 0.6016], ["N", 0.8145, 0.0487, 0.7037], ["Ta", 0.2703, 0.5895, 0.4789], ["O", 0.5805, 0.5655, 0.8275], ["Ta", 0.8365, 0.085, 0.3802], ["Ta", 0.5827, 0.2701, 0.4936], ["Ca", 0.5123, 0.3815, 0.3565], ["O", 0.6947, 0.7493, 0.6277], ["N", 0.313, 0.4754, 0.432], ["N", 0.0946, 0.43, 0.5025], ["N", 0.2177, 0.5963, 0.229], ["N", 0.4072, 0.189, 0.6831], ["Ta", 0.8374, 0.387, 0.7747], ["O", 0.3863, 0.2707, 0.7865], ["O", 0.4384, 0.6214, 0.6234], ["Ta", 0.8637, 0.407, 0.3381], ["N", 0.4735, 0.255, 0.4356], ["O", 0.1329, 0.4591, 0.6189], ["Ta", 0.1219, 0.6958, 0.3927], ["O", 0.9925, 0.8501, 0.5162], ["Ca", 0.7634, 0.0755, 0.5263], ["N", 0.716, 0.9085, 0.7959], ["O", 0.7232, 0.2443, 0.7219], ["Ca", 0.2704, 0.1246, 0.5988], ["O", 0.4652, 0.2654, 0.545], ["Ca", 0.8053, 0.8264, 0.469], ["O", 0.2784, 0.9619, 0.4702], ["O", 0.4039, 0.5848, 0.5265], ["Ca", 0.3491, 0.3487, 0.4978], ["O", 0.8755, 0.3119, 0.5485], ["O", 0.1057, 0.0058, 0.2726], ["N", 0.0536, 0.6427, 0.461], ["O", 0.0996, 0.1248, 0.7413], ["O", 0.0432, 0.8901, 0.839], ["O", 0.4618, 0.0039, 0.2568], ["N", 0.6442, 0.479, 0.651], ["Ta", 0.1497, 0.1713, 0.3026], ["O", 0.9356, 0.6066, 0.3575], ["O", 0.3792, 0.443, 0.7081], ["Ta", 0.0967, 0.7667, 0.8179], ["O", 0.942, 0.5843, 0.808], ["Ta", 0.5661, 0.5961, 0.6699], ["N", 0.8826, 0.2766, 0.3837], ["Ta", 0.4896, 0.9472, 0.322], ["O", 0.4683, 0.3064, 0.8844], ["Ca", 0.8748, 0.7284, 0.5968], ["O", 0.6575, 0.208, 0.628], ["O", 0.3554, 0.041, 0.8897], ["O", 0.9271, 0.3917, 0.9002], ["Ta", 0.9876, 0.0806, 0.6691], ["Ta", 0.5598, 0.7202, 0.7975], ["Ta", 0.2957, 0.2483, 0.7192], ["N", 0.827, 0.2108, 0.8043], ["O", 0.9046, 0.1197, 0.8894], ["O", 0.7402, 0.7638, 0.281], ["Ta", 0.9479, 0.4901, 0.512], ["Ta", 0.5612, 0.3881, 0.8181], ["Ta", 0.0536, 0.313, 0.5743], ["O", 0.0154, 0.629, 0.5624], ["N", 0.1085, 0.264, 0.2443], ["O", 0.1493, 0.878, 0.3794], ["Ca", 0.9618, 0.0355, 0.8171], ["O", 0.7729, 0.8371, 0.3835], ["Ta", 0.6383, 0.7795, 0.3306], ["Ta", 0.2975, 0.0867, 0.4103], ["O", 0.4933, 0.7722, 0.8617], ["Ta", 0.8034, 0.2025, 0.8779], ["Ta", 0.4488, 0.9165, 0.8618], ["N", 0.547, 0.9649, 0.6973], ["O", 0.2548, 0.7293, 0.6813], ["N", 0.9075, 0.1401, 0.6107], ["N", 0.4933, 0.9827, 0.7957], ["O", 0.7611, 0.4387, 0.4891], ["N", 0.9301, 0.3902, 0.2737], ["O", 0.6774, 0.3435, 0.3302], ["O", 0.5225, 0.5914, 0.3581], ["Ta", 0.3722, 0.8391, 0.7333], ["N", 0.2329, 0.3948, 0.3272], ["O", 0.3084, 0.1768, 0.3449], ["Ta", 0.1186, 0.4352, 0.2747], ["O", 0.9981, 0.4414, 0.7395], ["Ca", 0.0936, 0.2772, 0.4253], ["O", 0.664, 0.4125, 0.7523], ["O", 0.222, 0.9028, 0.5792], ["Ta", 0.1477, 0.8263, 0.5168], ["O", 0.3011, 0.7576, 0.5188], ["Ca", 0.2072, 0.511, 0.7028], ["Ta", 0.5763, 0.7297, 0.563], ["Ca", 0.9545, 0.84, 0.3245], ["O", 0.435, 0.0058, 0.3801], ["O", 0.2404, 0.7845, 0.8617], ["N", 0.0007, 0.0997, 0.3506], ["O", 0.7056, 0.3505, 0.8408], ["O", 0.1817, 0.2285, 0.6555], ["O", 0.1705, 0.246, 0.5515], ["Ta", 0.6904, 0.0457, 0.7603], ["Ta", 0.6976, 0.0606, 0.6462], ["O", 0.6172, 0.9247, 0.594], ["N", 0.3024, 0.7069, 0.4152], ["Ta", 0.6075, 0.3047, 0.6792], ["O", 0.9943, 0.9311, 0.6444], ["N", 0.4343, 0.7535, 0.3202], ["H", 0.5073, 0.095, 0.2411], ["H", 0.1687, 0.6405, 0.2104], ["H", 0.0487, 0.2063, 0.2145], ["H", 0.3227, 0.6626, 0.2271], ["H", 0.5232, 0.3444, 0.9151], ["H", 0.9018, 0.4618, 0.8919], ["H", 0.2561, 0.0045, 0.8837], ["H", 0.4045, 0.1481, 0.889]]}, "definitions": "The barrier for holes is the channel's valence edge less the insulator's, and that for electrons is the insulator's conduction edge less the channel's. By our own rule, the glass's valence edge passes over one filled level for every 20 anions, which in oxides usually puts it 0.2 to 0.7 eV under the highest, and with nitrogen can put it further. Its conduction edge passes over up to as many empty levels that are spread over fewer than ten atoms.", "run_times": ["r²SCAN and HSE06 on the channel in our DFT code, 2 runs (3 to 12 atoms): 8 to 30 s each on 16 vCPUs (AMD EPYC, Intel Xeon).", "melt, quench and vibrations of the glass with PET-MAD, 6 runs (103 atoms): 1,207 to 2,504 s each on 4 vCPUs (AMD EPYC, Intel Xeon).", "r²SCAN relaxation of the glass in our DFT code, 6 runs (103 atoms): 112 to 318 s each on 16 vCPUs (AMD EPYC, Intel Xeon).", "levels of the glass in our DFT code, once with HSE06 and twice with dielectric-dependent PBE0, 6 runs (103 atoms): 246 to 1,634 s each on 16 vCPUs (AMD EPYC, Intel Xeon).", "melt and quench of the film with PET-MAD, 16 runs (123 atoms): 855 to 2,671 s each on 4 vCPUs (AMD EPYC, Intel Xeon).", "relaxation of the sheet on the film with PET-MAD and D3, 16 runs (159 atoms): 214 to 642 s each on 4 vCPUs (AMD EPYC, Intel Xeon).", "r²SCAN+rVV10 relaxation of the stack in our DFT code, 16 runs (159 atoms): 57 to 133 s each on 16 vCPUs (AMD EPYC, Intel Xeon)."]}